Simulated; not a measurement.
{"formula": "Cs3As", "space_group": "P6_3cm", "property": "relaxed structure and formation energy", "method": {"name": "r²SCAN+rVV10", "program": "dft", "known_error": "On compounds with a large volume per atom in our tests, it missed measured formation enthalpies by 0.06 eV per atom and volumes by 1.7% on average. Its competing phases and elements may have used one too. Put on one zero, their energies agreed within 0.13 meV per atom in nine of ten, but about one magnetic run in fifty ended in another state."}, "notes": ["A learned potential took the relaxation's first steps, and DFT finished it. No distortion of lower symmetry was looked for, except any that an order of spins or orbitals brings, so the crystal may be unstable against one.", "The hull is built from a list of measured and predicted phases of these elements, in the same method. Most of those were relaxed by a learned potential and then loosely by DFT, which in a few left the potential's cell as it was.", "A label such as Cs1 counts that element's sites, in the structure's order.", "The formation energy is relative to bcc Cs and grey As."], "caution": "Some of these results are doubtful; see the notes after them.", "structure": {"cell": {"a": 10.652, "c": 11.097}, "sites": [["Cs", "2a", 0, 0, 0], ["Cs", "4b", "1/3", "2/3", 0.1554], ["Cs", "6c", 0.29, 0, 0.2556], ["Cs", "6c", 0.3705, 0, 0.926], ["As", "6c", 0.3271, 0, 0.5894]], "relaxed_in": "r²SCAN+rVV10", "before_relaxation": {"source": "a measured one from the Crystallography Open Database", "space_group": "P6_3cm", "cell": {"a": 10.783, "c": 11.147}, "sites": [["Cs", "2a", 0, 0, 0], ["Cs", "4b", "1/3", "2/3", 0.1258], ["Cs", "6c", 0.2957, 0, 0.2427], ["Cs", "6c", 0.3669, 0, 0.9112], ["As", "6c", 0.3284, 0, 0.5773]]}}, "values": {"formation_energy_eV_per_atom": -0.465, "energy_above_hull_meV_per_atom": 0, "cohesive_energy_eV_per_atom": 1.81, "band_gap_eV": 0.39, "gap_is_direct": false, "least_direct_gap_eV": 0.4, "density_g_per_cm3": 4.33, "volume_Å3_per_atom": 45.44, "magnetic_order": "none", "dimensions_of_bonding": 3, "is_polar": true, "nearest_neighbours_Å": {"Cs–As": 3.62}, "neighbours": {"Cs1": "3 As at 3.62 Å [CsAs₃, with angles of 113°]", "Cs2": "3 As at 3.66 Å [CsAs₃, with angles of 116°]", "Cs3": "3 As (1 at 3.72 and 2 at 3.78 Å) and 1 Cs at 3.76 Å [CsAs₃, with angles of 106 and 121°; 1 more As at 4.48 Å]", "Cs4": "4 As (1 at 3.70, 1 at 3.76 and 2 at 4.15 Å) and 5 Cs at 3.76 to 4.08 Å [CsAs₄ tetrahedron, uneven bonds, angles 93 to 126°]", "As": "10 Cs at 3.62 to 4.15 Å"}, "lowest_mixture_of_other_formulas": [{"formula": "Cs2As", "space_group": "Pnma", "share_of_atoms": 0.75, "formation_energy_eV_per_atom": -0.535, "structure_is_by_analogy": true}, {"formula": "Cs", "share_of_atoms": 0.25}], "energy_above_that_mixture_meV_per_atom": -63}, "measured": ["Measured at an unlisted temperature: a = 10.783 Å and c = 11.147 Å (Hirt and Deiseroth, Zeitschrift für Kristallographie - New Crystal Structures 218, 6, 2003; COD 8100296). The relaxed volume is 2.9% smaller. In the measured cell, the relaxed fractional coordinates put every atom within 0.17 Å of its measured place.", "Measured: volume 46.77 Å³/atom (293 K, diffraction)."], "notes_on_the_results": {"notes": ["With a gap as narrow as this crystal's, r²SCAN+rVV10 can put the wrong valley lowest, as it does in Ge.", "Another structure of this formula, one built by analogy with a form of Cs₃Sb, in space group Fm-3m, lies 10 meV per atom above the crystal.", "No moments survive from a start with parallel spins.", "The band gap is indirect, from a point near k = (0.25, 0, 0) to Γ. At their nearest, the two edges' k-points lie 0.17 Å⁻¹ apart. The least direct gap lies at Γ. Here k is in the reciprocal axes of the conventional cell.", "In r²SCAN+rVV10, a gap as narrow as this crystal's is often half the real one, or less."]}, "run_times": {"relaxation_and_ground_state": ["r²SCAN+rVV10 single point, 2 runs (24 atoms, spin-polarised): 13 s (3×3×3 k-mesh, light settings) and 19 s (18 k-points) on 16 vCPUs (AMD EPYC).", "r²SCAN+rVV10 single point (24 atoms, 3×3×3 k-mesh, light settings): 82 s on 4 vCPUs (Intel Xeon).", "r²SCAN+rVV10 relaxation, 2 runs (24 atoms): 18 s (4×4×4 k-mesh, 2 steps) and 32 s (3×3×3 k-mesh, 6 steps) on 16 vCPUs.", "r²SCAN+rVV10 single point with band energies, 2 runs (24 atoms, 3×3×3 k-mesh): 21 s (bands at 19 k-points) and 28 s (bands at 40 k-points) on 16 vCPUs (AMD EPYC).", "Together these used 40 vCPU-minutes."]}}